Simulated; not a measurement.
{"formula": "Bi2CdSe4", "space_group": "C2/m", "property": "relaxed structure and formation energy", "method": {"name": "r²SCAN+rVV10", "program": "dft"}, "notes": ["A learned potential took the relaxation's first steps, and DFT finished it. No distortion of lower symmetry was looked for, except any that an order of spins or orbitals brings, so the crystal may be unstable against one.", "The values with spin–orbit coupling rest on a further run, with no atom moved. All the others leave it out. In our tests on four compounds of Pb, formation energies lay 0.12 eV per atom below measured enthalpies on average without the coupling, and 0.03 below with it.", "The hull is built from a list of measured and predicted phases of these elements, in the same method. Most of those were relaxed by a learned potential and then loosely by DFT, which in a few left the potential's cell as it was.", "Without spin–orbit coupling, which lowers free atoms of Tl, Pb, Bi and Po, the cohesive energy is too high.", "A label such as Bi1 counts that element's sites, in the structure's order.", "Our list of phases has no other structure of this formula, so none was compared.", "Without spin–orbit coupling, the gap in r²SCAN+rVV10 of a compound of Pb, Bi or Po can be far wider than the real one, as it is in PbTe and Bi₂Te₃.", "With spin–orbit coupling a gap in r²SCAN+rVV10 is usually too narrow, so it needn't be nearer the real one than the gap without."], "structure": {"cell": {"a": 13.604, "b": 4.137, "c": 15.278, "beta": 116.61}, "sites": [["Bi", "4i", 0.2197, 0, 0.3719], ["Bi", "4i", 0.3505, 0, 0.1398], ["Cd", "2a", 0, 0, 0], ["Cd", "2c", 0, 0, 0.5], ["Se", "4i", 0.0097, 0, 0.1779], ["Se", "4i", 0.1739, 0, 0.6829], ["Se", "4i", 0.3338, 0, 0.9537], ["Se", "4i", 0.3966, 0, 0.5616]], "relaxed_in": "r²SCAN+rVV10", "before_relaxation": {"source": "a calculated one from the Open Quantum Materials Database", "space_group": "C2/m", "cell": {"a": 13.943, "b": 4.191, "c": 15.373, "beta": 116.64}, "sites": [["Bi", "4i", 0.221, 0, 0.3722], ["Bi", "4i", 0.3489, 0, 0.1375], ["Cd", "2a", 0, 0, 0], ["Cd", "2c", 0, 0, 0.5], ["Se", "4i", 0.0062, 0, 0.1763], ["Se", "4i", 0.1702, 0, 0.6799], ["Se", "4i", 0.332, 0, 0.9513], ["Se", "4i", 0.392, 0, 0.5617]]}}, "values": {"formation_energy_eV_per_atom": -0.516, "energy_above_hull_meV_per_atom": 5, "cohesive_energy_eV_per_atom": 2.98, "band_gap_eV": 1.26, "gap_is_direct": false, "least_direct_gap_eV": 1.38, "density_g_per_cm3": 7.31, "volume_Å3_per_atom": 27.45, "magnetic_order": "none", "formation_energy_with_spin_orbit_eV_per_atom": -0.44, "band_gap_with_spin_orbit_eV": 0.88, "least_direct_gap_with_spin_orbit_eV": 0.99, "dimensions_of_bonding": 3, "is_polar": false, "nearest_neighbours_Å": {"Cd–Se": 2.66, "Bi–Se": 2.75}, "neighbours": {"Bi1": "6 Se at 2.82 to 3.06 Å [BiSe₆ octahedron, angles 86 to 95°]", "Bi2": "7 Se (5 at 2.75 to 3.07 and 2 at 3.54 Å)", "Cd1 and Cd2": "6 Se at 2.66 to 2.91 Å [CdSe₆ octahedron, angles 86 to 94°]", "Se1": "1 Cd at 2.66 Å and 3 Bi (2 at 2.86 and 1 at 3.06 Å)", "Se2": "1 Cd at 2.74 Å and 4 Bi (2 at 2.86 and 2 at 3.54 Å)", "Se3 and Se4": "3 Bi at 2.75 to 3.07 Å and 2 Cd at 2.89 to 2.91 Å"}, "shortest_distances_of_other_pairs_Å": {"Bi–Cd": 4.0}, "lowest_mixture_of_other_formulas": [{"formula": "Bi2Se3", "space_group": "R-3m", "share_of_atoms": 0.714, "formation_energy_eV_per_atom": -0.439, "structure_is_from": "the Materials Project"}, {"formula": "CdSe", "space_group": "P6_3mc", "share_of_atoms": 0.286, "formation_energy_eV_per_atom": -0.726, "structure_is_from": "the Materials Project"}], "energy_above_that_mixture_meV_per_atom": 5}, "notes_on_the_results": {"notes": ["Through its 6 Se, Bi1 shares edges with 5 Bi and 3 Cd, and corners with 4 Bi (Bi–Se–Bi 119 to 152°) and 3 Cd. Through its 7 Se, Bi2 shares faces with 2 Bi, edges with 3 Bi and 3 Cd, and corners with 4 Bi and 4 Cd. Through its 6 Se, Cd1 shares edges with 6 Bi and 2 Cd, and corners with 6 Bi. Through its 6 Se, Cd2 shares edges with 6 Bi and 2 Cd, and corners with 8 Bi.", "The formation energy is relative to rhombohedral Bi, hcp Cd and trigonal Se.", "The relaxed crystal is itself among the listed phases, one from OQMD.", "No moments survive from a start with parallel spins.", "The band gap is indirect, from a point near k = (0, 0.2, 0) to a point near k = (0.67, 0, 0.04). The least direct gap lies at a point near k = (0.67, 0, −0.01). Here k is in the reciprocal axes of the conventional cell."], "on_the_method": {"known_error": "On compounds with a large volume per atom in our tests, it missed measured formation enthalpies by 0.06 eV per atom and volumes by 1.7% on average. Its competing phases and elements may have used any of our builds. Put on one zero, their energies agreed within 0.13 meV per atom in nine of ten, but about one magnetic run in fifty ended in another state."}}, "run_times": {"relaxation_and_ground_state": ["The learned potential PET-MAD, first guess at the structure, which DFT may not use (14 atoms): 11 s on 4 vCPUs (Intel Xeon).", "r²SCAN+rVV10 single point, 2 runs (14 atoms): 9 s (36 k-points, spin-polarised) and 18 s (135 k-points) on 16 vCPUs (Intel Xeon).", "r²SCAN+rVV10 single point (14 atoms, 25 k-points): 12 s on 4 vCPUs (Intel Xeon).", "r²SCAN+rVV10 relaxation (14 atoms, 36 k-points, 8 steps): 12 s on 16 vCPUs (AMD EPYC).", "r²SCAN+rVV10 single point with band energies, 2 runs (14 atoms, 36 k-points): 7 s (bands at 31 k-points) and 26 s (bands at 75 k-points) on 16 vCPUs (Intel Xeon).", "r²SCAN+rVV10 single point with band energies (14 atoms, 36 k-points, bands at 11 k-points): 17 s on 4 vCPUs (Intel Xeon).", "r²SCAN+rVV10+SOC single point with band energies, 2 runs (14 atoms, 25 k-points): 16 s (with a search for the band edges over many further k-points) and 23 s (bands at 14 k-points) on 16 vCPUs (Intel Xeon).", "Together these used 32 vCPU-minutes."]}}